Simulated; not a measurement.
{"formula": "Li2O", "space_group": "Fm-3m", "property": "Seebeck coefficient against doping and temperature", "of": {"carriers": "electrons"}, "method": {"name": "Boltzmann equation at a constant relaxation time, on HSE06's bands with spin–orbit coupling, as our own script fitted them to its levels and r²SCAN's", "program": "The DFT code and BoltzTraP2 26.3.1", "known_error": "In our only tests with gaps over 1 eV in r²SCAN, on three oxides and TiCoSb, whose gaps reach 2.2 eV, it fell short of all 14 measured coefficients, typically by a third."}, "notes": ["BoltzTraP2 interpolated the bands from 166 k-points that symmetry leaves distinct, and misses further points near the edges by about 1 meV.", "Each mass is that of one parabolic band with as many electrons and the same conductivity or Seebeck coefficient.", "While one sign of carrier conducts, the coefficient depends on how the relaxation time changes with energy, and not on its length. The second set of values has scattering in proportion to the density of states, which in doped crystals missed measurements by more, nearly always falling short, and sometimes had the wrong sign.", "The highest power factor is sought among the dopings of 10¹⁷ to 10²¹ per cm³ that give the coefficient the carriers' own sign, and leave the Fermi level within 0.5 eV of the gap.", "Doping only moves the Fermi level in the static crystal's bands, which is crude at 10²¹ per cm³. Phonon drag and polarons are left out, and whether the crystal can be so doped or so heated isn't calculated.", "The remaining notes are on the crystal's structure and ground state.", "The gap in r²SCAN is typically 20 to 30% too narrow, by our tests."], "structure": {"cell": {"a": 4.573}, "sites": [["Li", "8c", 0.25, 0.25, 0.25], ["O", "4a", 0, 0, 0]], "relaxed_in": "r²SCAN", "starting_structure": "a measured one from the Crystallography Open Database"}, "values": {"net_doping_per_cm3": [1e+18, 1e+19, 1e+20, 1e+21], "seebeck_coefficient_microvolt_per_K": {"300 K": [-504, -308, -131, -33], "600 K": [-594, -397, -207, -66], "900 K": [-648, -450, -256, -96]}, "seebeck_coefficient_with_scattering_by_density_of_states_microvolt_per_K": {"300 K": [-456, -262, -98, -20], "600 K": [-547, -350, -165, -39], "900 K": [-599, -402, -210, -58]}, "conductivity_over_relaxation_time_1e18_per_ohm_m_s": {"300 K": [0.055, 0.55, 5.5, 52], "600 K": [0.055, 0.55, 5.4, 52], "900 K": [0.054, 0.54, 5.4, 51]}, "fermi_level_above_the_conduction_band_bottom_eV": {"300 K": [-0.09, -0.02, 0.06, 0.32], "600 K": [-0.23, -0.11, 0.03, 0.31], "900 K": [-0.39, -0.21, -0.02, 0.3]}, "conductivity_mass_in_electron_masses": {"300 K": [0.51, 0.51, 0.51, 0.54], "600 K": [0.52, 0.52, 0.52, 0.54], "900 K": [0.52, 0.52, 0.53, 0.55]}, "seebeck_mass_in_electron_masses": {"300 K": [1.1, 1.1, 1.1, 1.1], "600 K": [1.1, 1.1, 1.1, 1.1], "900 K": [1.1, 1.1, 1.1, 1.1]}, "highest_power_factor_over_relaxation_time_1e10_W_per_m_K2_s": {"300 K": 9.5, "600 K": 26, "900 K": 49}, "doping_at_that_power_factor_per_cm3": {"300 K": 1e+20, "600 K": 3e+20, "900 K": 6e+20}, "seebeck_coefficient_at_that_power_factor_microvolt_per_K": {"300 K": -129, "600 K": -132, "900 K": -129}, "gap_of_these_bands_eV": 6.64}, "ground_state": {"method": "r²SCAN", "program": "dft", "energy_above_hull_meV_per_atom": 0, "magnetic_order": "none"}, "notes_on_the_results": {"notes": ["The bands are r²SCAN's, corrected by a fit to HSE06's own levels at 64 k-points. Near the edges the fit misses a point that is left out of it by about 1 meV, on average.", "The bands have a gap of 6.64 eV, against a gap of 5.76 eV in r²SCAN with spin–orbit coupling.", "Within 0.3 eV of their bottom, the conduction bands have minima at X (3 valleys). Valleys with a barrier of under 15 meV between them count as one."]}, "run_times": {"this_property": ["r²SCAN+SOC single point with band energies, 4 runs (3 atoms, 7×7×7 k-mesh): from 3 s (bands at 29 k-points) to 5 s (bands at 101 k-points) on 4 vCPUs, summing to 15 s.", "Gaussian-process model of a hybrid's correction to the bands, 3 runs: 1 s each on 4 vCPUs (Intel Xeon), summing to 3 s.", "HSE06+SOC single point with band energies, 2 runs (3 atoms, 6×6×6 k-mesh, light settings): 33 s (bands at 20 k-points) and 2.0 min (bands at 28 k-points) on 16 vCPUs (AMD EPYC).", "BoltzTraP2, band interpolation and Boltzmann transport (3 atoms, 4 bands, 166 irreducible k-points): 11 s on 4 vCPUs (Intel Xeon).", "BoltzTraP2, band interpolation and search for valleys (3 atoms, 4 bands, 166 irreducible k-points): 7 s on 4 vCPUs (Intel Xeon).", "Together these used 43 vCPU-minutes."]}}